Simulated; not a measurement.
{"formula": "Cs2Pa3ReO12", "space_group": "R-3m", "property": "Bader charges", "method": {"name": "r²SCAN, with Bader's analysis of the density", "program": "our DFT code", "known_error": "In our tests on over 100 crystals, our DFT code's and VASP's mean charges of an element differed by 0.01 e in the median, and by about 0.3 e at most, in perchlorates, where our DFT code's match a calculation with all the electrons."}, "notes": ["Sites are numbered by element in the order of the structure's list, and are given only where an element's atoms differ by 0.05 e or more.", "A Bader charge is not an oxidation state: in a salt it's usually smaller, and in an alloy it also counts how the atoms share the space.", "Our own script averages the atoms' charges, and gives any maximum of the density on a bond between two like atoms of a non-metal or metalloid to those atoms.", "The values leave out spin–orbit coupling.", "The remaining notes are on the crystal's structure and ground state.", "Few compounds of Pa have been made, so a missing competing phase is likelier than usual.", "Where empty 5f levels set the gap, that in r²SCAN can be far narrower than a hybrid functional's, and we haven't tested it against measurement.", "With spin–orbit coupling a gap in r²SCAN is usually too narrow, so it needn't be nearer the real one than the gap without."], "values": {"mean_charges_e": {"Cs": 0.92, "Pa": 3.01, "Re": 3.19, "O": -1.17}, "charges_of_unlike_sites_e": {"O1": -1.12, "O2": -1.23}, "mean_basin_volumes_Å3": {"Cs": 42.0, "Pa": 15.9, "Re": 8.6, "O": 17.1}}, "structure": {"cell": {"a": 7.969, "c": 18.974}, "sites": [["Cs", "6c", 0, 0, 0.3781], ["Pa", "9d", 0.5, 0, 0.5], ["Re", "3a", 0, 0, 0], ["O", "18h", 0.1112, 0.8888, 0.944], ["O", "18h", 0.1276, 0.8724, 0.1931]], "relaxed_in": "r²SCAN", "starting_structure": "a calculated one from the Alexandria database"}, "ground_state": {"method": "r²SCAN", "program": "our DFT code", "energy_above_hull_meV_per_atom": 68, "magnetic_order": "none"}, "run_times": {"this_property": ["Our DFT code, r²SCAN single point with Bader charges (18 atoms, 5×5×5 k-mesh): 63 s on 4 vCPUs (Intel Xeon)."]}}